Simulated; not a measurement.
{"formula": "OsSbTe", "space_group": "P2_1/c", "property": "spin–orbit splittings at the band edges", "method": {"name": "r²SCAN with spin–orbit coupling", "program": "dft", "known_error": "In our tests on 11 semiconductors with no atom heavier than tellurium, r²SCAN's split-off energies were typically 5% under the measured ones (in Carrier and Wei, arXiv:cond-mat/0403409), while its gaps are usually too narrow, and its spin splittings have had only one test against measurement (Sakano et al., arXiv:1205.3005)."}, "notes": ["The bands, and so the gap, were made self-consistent with spin–orbit coupling, with no atom moved.", "The crystal has an inversion, which with time reversal keeps every level twofold, so no band's spins are split.", "Coordinates of k are in the reciprocal axes of the conventional cell."], "caution": "The crystal's structure or ground state is in some doubt; see the notes after the results.", "structure": {"cell": {"a": 6.663, "b": 6.564, "c": 6.734, "beta": 113.63}, "sites": [["Os", "4e", 0.2238, 0.0009, 0.2051], ["Sb", "4e", 0.3598, 0.1391, 0.6154], ["Te", "4e", 0.1534, 0.6345, 0.318]], "relaxed_in": "r²SCAN", "starting_structure": "a calculated one from the Materials Project"}, "values": {"r²SCAN_gap_without_the_coupling_eV": 0.97, "r²SCAN_gap_with_the_coupling_eV": 0.92, "valence_top_at": "near k = (0.5, 0, −0.17)", "conduction_bottom_at": "Γ", "valence_spin_splitting_meV": 0, "valence_spin_splitting_coefficient_α_eV_Å": 0, "conduction_spin_splitting_meV": 0, "conduction_spin_splitting_coefficient_α_eV_Å": 0}, "ground_state": {"method": "r²SCAN", "program": "dft", "energy_above_hull_meV_per_atom": 0, "magnetic_order": "none"}, "notes_on_the_results": {"notes": ["Without the coupling, neither edge is a threefold level that lies clear of the other bands, so no split-off energy is given.", "The remaining notes are on the crystal's structure and ground state.", "Without spin–orbit coupling, a narrow gap in r²SCAN of a compound of Sb, Te, Hg or Tl can be too wide as well as too narrow."]}, "run_times": {"this_property": ["r²SCAN+SOC single point with band energies (12 atoms, 60 k-points, with a search for the band edges over many further k-points): 72 s on 16 vCPUs (Intel Xeon)."]}}